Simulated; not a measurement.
{"formula": "Ba2CaPd3Bi4", "space_group": "P-4m2", "property": "relaxed structure and formation energy", "method": {"name": "r²SCAN+rVV10", "program": "our DFT code"}, "notes": ["A learned potential took the relaxation's first steps, and DFT finished it. No distortion of lower symmetry was looked for, except any that an order of spins or orbitals brings, so the crystal may be unstable against one.", "The values with spin–orbit coupling rest on a further run, with no atom moved. All the others leave it out. In our tests on six compounds, our DFT code and VASP differed by 0.01 eV per atom on average in the coupling's effect on the formation energy.", "The hull is built from a list of measured and predicted phases of these elements, in the same method. Most of those were relaxed by a learned potential and then loosely by DFT, which in a few left the potential's cell as it was.", "In our tests the cohesive energies of 22 transition metals missed by 0.4 eV per atom on average, and a compound carries its elements' errors in proportion.", "Without spin–orbit coupling, which lowers free atoms of Tl, Pb, Bi and Po, the cohesive energy is too high.", "The states at the Fermi level are averaged over about 0.1 eV.", "A label such as Pd1 counts that element's sites, in the structure's order.", "Our list of phases has no other structure of this formula, so none was compared."], "structure": {"cell": {"a": 4.841, "c": 12.039}, "sites": [["Ba", "2g", 0, 0.5, 0.2638], ["Ca", "1a", 0, 0, 0], ["Pd", "1b", 0.5, 0.5, 0], ["Pd", "2g", 0, 0.5, 0.6164], ["Bi", "1c", 0.5, 0.5, 0.5], ["Bi", "1d", 0, 0, 0.5], ["Bi", "2g", 0, 0.5, 0.8468]], "relaxed_in": "r²SCAN+rVV10", "before_relaxation": {"source": "a calculated one from the Alexandria database", "space_group": "P-4m2", "cell": {"a": 4.875, "c": 12.342}, "sites": [["Ba", "2g", 0, 0.5, 0.2628], ["Ca", "1a", 0, 0, 0], ["Pd", "1b", 0.5, 0.5, 0], ["Pd", "2g", 0, 0.5, 0.6196], ["Bi", "1c", 0.5, 0.5, 0.5], ["Bi", "1d", 0, 0, 0.5], ["Bi", "2g", 0, 0.5, 0.8474]]}}, "values": {"formation_energy_eV_per_atom": -0.765, "energy_above_hull_meV_per_atom": 57, "cohesive_energy_eV_per_atom": 3.78, "band_gap_eV": 0.0, "states_at_fermi_level_per_eV_per_atom": 0.45, "unenhanced_sommerfeld_coefficient_mJ_per_K2_per_mol_of_atoms": 1.06, "density_g_per_cm3": 8.65, "volume_Å3_per_atom": 28.22, "magnetic_order": "none", "formation_energy_with_spin_orbit_eV_per_atom": -0.747, "band_gap_with_spin_orbit_eV": 0.0, "states_at_fermi_level_with_spin_orbit_per_eV_per_atom": 0.42, "dimensions_of_bonding": 3, "is_polar": false, "nearest_neighbours_Å": {"Pd–Bi": 2.77, "Ca–Bi": 3.04, "Ba–Bi": 3.67}, "neighbours": {"Ba": "8 Bi (4 at 3.67 and 4 at 3.73 Å), 6 Pd (4 at 3.71 and 2 at 3.99 Å) and 2 Ca at 3.99 Å", "Ca": "4 Bi at 3.04 Å, 4 Pd at 3.42 Å and 4 Ba at 3.99 Å", "Pd1": "4 Bi at 3.04 Å, 4 Ca at 3.42 Å and 4 Ba at 3.99 Å", "Pd2": "5 Bi (1 at 2.77 and 4 at 2.80 Å) and 4 Ba at 3.71 Å", "Bi1 and Bi2": "4 Pd at 2.80 Å, 4 Bi at 3.42 Å and 4 Ba at 3.73 Å [distorted cuboctahedron]", "Bi3": "3 Pd (1 at 2.77 and 2 at 3.04 Å), 2 Ca at 3.04 Å and 4 Ba at 3.67 Å"}, "lowest_mixture_of_other_formulas": [{"formula": "BaPd2Bi2", "space_group": "P2_1/m", "share_of_atoms": 0.625, "formation_energy_eV_per_atom": -0.706, "structure_is_from": "the Materials Project"}, {"formula": "Ba2Ca3Bi4", "space_group": "P2_1/c", "share_of_atoms": 0.15, "formation_energy_eV_per_atom": -1.124, "structure_is_from": "Alexandria"}, {"formula": "CaPdBi", "space_group": "Pnma", "share_of_atoms": 0.15, "formation_energy_eV_per_atom": -0.823, "structure_is_from": "the Materials Project"}, {"formula": "Ba5Bi4", "space_group": "Cmce", "share_of_atoms": 0.075, "formation_energy_eV_per_atom": -1.187, "structure_is_by_analogy": true}], "energy_above_that_mixture_meV_per_atom": 57}, "notes_on_the_results": {"notes": ["The formation energy is relative to bcc Ba, fcc Ca, fcc Pd (ferromagnetic in r²SCAN+rVV10, unlike the real metal; the moments lower that metal by about 10 meV per Pd atom) and rhombohedral Bi.", "No lower state came from starting with parallel or opposed spins."], "on_the_method": {"known_error": "On compounds with a large volume per atom in our tests, it missed measured formation enthalpies by 0.06 eV per atom and volumes by 1.7% on average. Its competing phases and elements may have used any of our builds. Put on one zero, their energies agreed within 0.13 meV per atom in nine of ten, but about one magnetic run in fifty ended in another state."}}, "run_times": {"relaxation_and_ground_state": ["The learned potential PET-MAD, first guess at the structure, which DFT may not use (10 atoms): 13 s on 4 vCPUs (AMD EPYC).", "Our DFT code, r²SCAN+rVV10 single point, 9 runs (10 atoms): from 15 s (100 k-points, light settings) to 36 s (100 k-points, spin-polarised, light settings) on 4 vCPUs (AMD EPYC), summing to 3.7 min.", "Our DFT code, r²SCAN+rVV10 single point, 3 runs (20 atoms, spin-polarised, light settings): from 13 s (50 k-points) to 23 s (75 k-points) on 16 vCPUs (AMD EPYC), summing to 52 s.", "Our DFT code, r²SCAN+rVV10 relaxation (10 atoms, 128 k-points, 5 steps): 14 s on 16 vCPUs (AMD EPYC).", "Our DFT code, r²SCAN+rVV10 single point with band energies (10 atoms, 192 k-points, bands at 102 k-points): 17 s on 16 vCPUs (AMD EPYC).", "Our DFT code, r²SCAN+rVV10 single point with density of states (10 atoms, 72 k-points, 576-point k-mesh for the density of states): 15 s on 16 vCPUs (AMD EPYC).", "Our DFT code, r²SCAN+rVV10+SOC single point with density of states (10 atoms, 72 k-points, 576-point k-mesh for the density of states): 35 s on 16 vCPUs (AMD EPYC).", "Together these used 51 vCPU-minutes."]}}